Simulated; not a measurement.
{"formula": "CoPdSn4", "space_group": "P4/mmm", "property": "magnetic ground state among collinear orders", "method": {"name": "r²SCAN", "program": "dft", "known_error": "On metals of V to Ni other than oxides and halides in our tests, it told rightly whether a magnet has a net moment or is an antiferromagnet in 82 of 96, made strong magnets' net moments 14% too large on average, and gave moments to 13 of 22 that have no magnetic order. Its competing phases and elements may have used any of our builds. Put on one zero, their energies agreed within 0.13 meV per atom in nine of ten, but about one magnetic run in fifty ended in another state."}, "notes": ["The moments are spins alone, and a site's is that within a sphere whose radius is about 0.4 of its atom's shortest bond.", "r²SCAN puts the magnetic metals Cr, Fe and Co too low in energy beside many of their compounds, so one that has been made can seem unstable, most of all where that element is among its competing phases. r²SCAN puts grey tin, the reference for Sn, about 0.1 eV per atom too far below white tin, the metal (against the real difference in Mehl et al., arXiv:2010.07168). So a metal's formation energy can be about 0.1 eV too high for each Sn atom, as our fit to measured intermetallics also finds, with a wide scatter. That changes its energy above the hull only where elemental Sn is a competing phase.", "Plain r²SCAN's moments in the antiferromagnetic metals that we tested were about right where the measured ones are large, but 1 to 2 μB too high where those are about 2 μB or less. Plain r²SCAN also gives moments, small or large, to many metals that have no magnetic order."], "caution": "Some of these results are doubtful; see the notes after them.", "structure": {"cell": {"a": 4.434, "c": 6.388}, "sites": [["Co", "1a", 0, 0, 0], ["Pd", "1d", 0.5, 0.5, 0.5], ["Sn", "4i", 0, 0.5, 0.2378]], "relaxed_in": "r²SCAN", "starting_structure": "a calculated one from the Alexandria database"}, "values": {"magnetic_order": "antiferromagnetic", "kind_of_order_is_decided_in_this_method": false, "net_moment_μB_per_formula_unit": 0.0, "site_moments_μB": {"Co": [0.42, -0.42]}, "list_of_orders": [{"order": "the ground state's order (spins opposed in all of the Co–Co pairs at 4.42 Å)", "energy_meV_per_magnetic_atom": -2.8}, {"order": "no moments", "energy_meV_per_magnetic_atom": 0}]}, "ground_state": {"method": "r²SCAN", "program": "dft", "energy_above_hull_meV_per_atom": 29}, "notes_on_the_results": {"notes": ["By their coarse meshes of k-points, the list's energies can be several meV off.", "The magnetic order is undecided, since the lowest states are too close to rank with confidence. The values are for one of them. Spins are opposed in all of the Co–Co pairs at 4.43 Å and in none at 6.27 Å. The spins form alternating (111) layers, 2.8 Å apart. Only some starts reach its moments, and DFT often gives such a metal moments that the real one lacks, so this one's may not be real.", "This is the lowest state found from nine collinear starts. The list's distances and energies, per Co, are from rougher runs with fewer k-points, on the structure relaxed from parallel spins. With the two compared states relaxed and with the full k-points, this state lies 1.0 meV per Co below the state without moments.", "Its bands and formation energy have no values with spin–orbit coupling, since the further runs for that didn't find the crystal's magnetic state again."]}}